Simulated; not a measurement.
{"formula": "SnS2O6F2", "space_group": "P2_1/c", "property": "effective masses", "method": {"name": "r²SCAN+rVV10 without spin–orbit coupling or phonons, as the bare bands' conductivity masses, averaged over each edge's carriers at 300 K", "program": "The DFT code and BoltzTraP2 26.3.1", "known_error": "In our tests against HSE06 with spin–orbit coupling, r²SCAN's mean masses were 8% off for the electrons of 12 semiconductors and 13% off for the holes of nine, which were mostly too light."}, "notes": ["The layers lie in the bc plane.", "A carrier's mass is the harmonic mean over directions.", "The distance to the next band is the least at one k-point, among the states within 0.1 eV of the edge.", "Spin–orbit coupling on its heavy atoms can change the masses markedly.", "Coordinates of k are in the reciprocal axes of the conventional cell.", "The remaining notes are on the crystal's structure and ground state.", "The gap in r²SCAN+rVV10 is typically 20 to 30% too narrow, by our tests."], "values": {"electron_mass_mₑ": 1.3, "electron_masses_by_direction_mₑ": {"at 22° from a": 1.0, "along b": 1.4, "at 21° from [101]": 1.5}, "electron_mass_within_layers_mₑ": 1.3, "electron_density_of_states_mass_mₑ": 1.9, "effective_density_of_conduction_states_at_300_K_per_cm3": 6.5e+19, "conduction_bottom_at": "zone-boundary point k = (0, 0.5, 0)", "distance_to_the_next_conduction_band_eV": 0.0, "hole_mass_mₑ": 1.8, "hole_masses_by_direction_mₑ": {"at 13° from [10−1]": 0.91, "along b": 3.5, "at 30° from the normal to the bc plane": 3.8}, "hole_mass_within_layers_mₑ": 1.7, "hole_density_of_states_mass_mₑ": 2.4, "effective_density_of_valence_states_at_300_K_per_cm3": 9.5e+19, "valence_top_at": "zone-boundary point k = (0.5, 0, 0)", "distance_to_the_next_valence_band_eV": 0.0}, "structure": {"cell": {"a": 5.161, "b": 9.409, "c": 13.729, "beta": 111.14}, "sites": [["Sn", "4e", 0.011, 0.1982, 0.1669], ["S", "4e", 0.1571, 0.1855, 0.9302], ["S", "4e", 0.4556, 0.0066, 0.6885], ["O", "4e", -0.026, 0.0654, 0.9005], ["O", "4e", 0.1113, 0.2052, 0.3512], ["O", "4e", 0.2022, 0.2435, 0.033], ["O", "4e", 0.2454, 0.0886, 0.7116], ["O", "4e", 0.3236, 0.584, 0.8259], ["O", "4e", 0.461, 0.1168, 0.2421], ["F", "4e", 0.2925, 0.5617, 0.0795], ["F", "4e", 0.4531, 0.1251, 0.9425]], "relaxed_in": "r²SCAN+rVV10", "starting_structure": "a measured one from the Crystallography Open Database"}, "ground_state": {"method": "r²SCAN+rVV10", "program": "dft", "energy_above_hull_meV_per_atom": 47, "magnetic_order": "none"}, "notes_on_the_results": {"notes": ["Two bands meet at the conduction bottom.", "The remaining notes are on the crystal's structure and ground state.", "Its volume ends 5% smaller than in the measured structure from which it began. The calculation leaves out thermal and zero-point expansion."]}, "run_times": {"this_property": ["r²SCAN+rVV10 single point with band energies, 7 runs (44 atoms, 16 k-points): from 9 s (bands at 1 k-point) to 83 s (bands at 320 k-points) on 16 vCPUs (AMD EPYC), summing to 5.4 min.", "BoltzTraP2, band interpolation and Boltzmann transport (44 atoms, 8 bands, 511 irreducible k-points): 20 s on 4 vCPUs (Intel Xeon).", "Together these used 88 vCPU-minutes."]}}